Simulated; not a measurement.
{"formula": "LaBO3", "space_group": "Pnma", "property": "Seebeck coefficient against doping and temperature", "of": {"carriers": "electrons"}, "method": {"name": "Boltzmann equation at a constant relaxation time, on r²SCAN's bands with spin–orbit coupling", "program": "The DFT code and BoltzTraP2 26.3.1", "known_error": "In our only tests with gaps over 1 eV in r²SCAN, on three oxides and TiCoSb, whose gaps reach 2.2 eV, it fell short of all 14 measured coefficients, typically by a third. Our checks add no k-points between the lines that a note describes, so a value can occasionally be off by several times what they show, above all where many bands cross near an edge, as in a supercell."}, "notes": ["Each mass is that of one parabolic band with as many electrons and the same conductivity or Seebeck coefficient.", "The values without an axis are for grains of all orientations side by side.", "While one sign of carrier conducts, the coefficient depends on how the relaxation time changes with energy, and not on its length. The second set of values has scattering in proportion to the density of states, which in doped crystals missed measurements by more, nearly always falling short, and sometimes had the wrong sign.", "Doping only moves the Fermi level in the static crystal's bands, which is crude at 10²¹ per cm³. Phonon drag and polarons are left out, and whether the crystal can be so doped or so heated isn't calculated.", "The remaining notes are on the crystal's structure and ground state.", "The gap in r²SCAN is typically 20 to 30% too narrow, by our tests."], "caution": "Some of these results are doubtful; see the notes after them.", "structure": {"cell": {"a": 5.864, "b": 5.116, "c": 8.266}, "sites": [["La", "4c", 0.2436, 0.25, 0.0845], ["B", "4c", 0.0825, 0.25, 0.7395], ["O", "4c", 0.0958, 0.25, 0.5742], ["O", "8d", 0.0869, 0.0183, 0.8236]], "relaxed_in": "r²SCAN", "starting_structure": "a measured one from the Crystallography Open Database"}, "values": {"net_doping_per_cm3": [1e+18, 1e+19, 1e+20, 1e+21], "seebeck_coefficient_microvolt_per_K": {"300 K": [-808, -610, -411, -212], "600 K": [-868, -670, -471, -273], "900 K": [-908, -710, -511, -313]}, "seebeck_coefficient_with_scattering_by_density_of_states_microvolt_per_K": {"300 K": [-769, -571, -373, -179], "600 K": [-840, -642, -443, -245], "900 K": [-881, -683, -485, -286]}, "seebeck_coefficient_by_axis_microvolt_per_K": {"a": {"300 K": [-822, -624, -426, -235], "600 K": [-919, -721, -522, -326], "900 K": [-953, -754, -556, -358]}, "b": {"300 K": [-805, -606, -408, -208], "600 K": [-858, -660, -461, -262], "900 K": [-898, -700, -502, -303]}, "c": {"300 K": [-810, -611, -413, -213], "600 K": [-863, -665, -466, -267], "900 K": [-900, -701, -503, -304]}}, "conductivity_over_relaxation_time_1e18_per_ohm_m_s": {"300 K": [0.0014, 0.014, 0.14, 1.3], "600 K": [0.0007, 0.007, 0.07, 0.66], "900 K": [0.00043, 0.0043, 0.043, 0.42]}, "conductivity_over_relaxation_time_by_axis_1e18_per_ohm_m_s": {"a": {"300 K": [0.00042, 0.0042, 0.041, 0.38], "600 K": [0.00029, 0.0029, 0.028, 0.28], "900 K": [0.00022, 0.0022, 0.022, 0.22]}, "b": {"300 K": [0.0024, 0.024, 0.24, 2.2], "600 K": [0.0012, 0.012, 0.11, 1.1], "900 K": [0.00068, 0.0068, 0.068, 0.65]}, "c": {"300 K": [0.0013, 0.013, 0.13, 1.2], "600 K": [0.00067, 0.0067, 0.066, 0.63], "900 K": [0.0004, 0.004, 0.04, 0.38]}}, "fermi_level_above_the_conduction_band_bottom_eV": {"300 K": [-0.19, -0.13, -0.07, -0.01], "600 K": [-0.44, -0.33, -0.21, -0.08], "900 K": [-0.72, -0.54, -0.36, -0.18]}, "conductivity_mass_in_electron_masses": {"300 K": [20, 20, 20, 22], "600 K": [40, 40, 40, 42], "900 K": [65, 65, 65, 68]}, "seebeck_mass_in_electron_masses": {"300 K": [11, 11, 11, 11], "600 K": [9.1, 9.1, 9.1, 8.8], "900 K": [8.3, 8.3, 8.2, 8.1]}, "highest_power_factor_over_relaxation_time_1e10_W_per_m_K2_s": {"300 K": 5.7, "600 K": 4.9, "900 K": 4.1}, "doping_at_that_power_factor_per_cm3": {"300 K": 1e+21, "600 K": 1e+21, "900 K": 1e+21}, "seebeck_coefficient_at_that_power_factor_microvolt_per_K": {"300 K": -212, "600 K": -273, "900 K": -313}, "gap_of_these_bands_eV": 5.25}, "ground_state": {"method": "r²SCAN", "program": "dft", "energy_above_hull_meV_per_atom": 0, "magnetic_order": "none"}, "notes_on_the_results": {"notes": ["The electrons are so heavy that they may hop rather than move in bands, which the calculation assumes.", "The bands have a gap of 5.25 eV, against a gap of 5.25 eV without spin–orbit coupling. r²SCAN puts empty f bands too low and filled ones too high, so these results would be unreliable if the narrow f bands of La lay near a band edge, which this calculation doesn't tell.", "Within 0.3 eV of their bottom, the conduction bands have minima at Γ (one valley), at the zone-boundary point k = (0.5, 0, 0.5) (one valley, 0.01 eV higher), at a point near k = (0.28, 0, 0) (2 valleys, 0.10 eV higher), at the zone-boundary point k = (0.5, 0, 0.5) (one valley, 0.12 eV higher) and further off at other points. Here k is in the reciprocal axes of the conventional cell. Valleys with a barrier of under 15 meV between them count as one. Where two bands cross, the interpolation can make the crossing look like a valley.", "The sums count the calculated bands' states within 1.2 eV of the band edges, with BoltzTraP2's limit on the Fermi function's argument (fd._FD_XMAX) set to 60. For the second set, our script finds the mean squared velocity at each energy in bins of 0.005 meV, on up to eight randomly shifted k-meshes. Some of the higher conduction bands in that range were left out, which can make the values at 900 K slightly off.", "BoltzTraP2 interpolated the bands from 280 k-points that symmetry leaves distinct, and misses further points near the edges by about 1 meV. The crystal's lattice planes lie up to 8.3 Å apart, so each k-point near a band edge was put on a line of 12 across the zone, at right angles to those planes. As a check, the sums were repeated with lines of half as many, and with a Fourier series that is smoother from one line to the next, each time with other random shifts. That changes the given tables of Seebeck coefficients and conductivities by 2% or less, with a coefficient's size taken as at least 86 μV/K and at most 500.", "The highest power factor is sought among the dopings of 10¹⁷ to 10²¹ per cm³ that give the coefficient the carriers' own sign, and leave the Fermi level within 0.5 eV of the gap. At 300, 600 and 900 K it is still rising at one of those limits."]}, "run_times": {"this_property": ["r²SCAN+SOC single point with band energies, 3 runs (20 atoms, 36 k-points): from 19 s (bands at 42 k-points) to 2.0 min (bands at 180 k-points) on 16 vCPUs, summing to 2.9 min.", "BoltzTraP2, band interpolation and Boltzmann transport, 3 runs (20 atoms, 34 bands): from 38 s (280 irreducible k-points) to 48 s (150 irreducible k-points) on 4 vCPUs (AMD EPYC), summing to 2.2 min.", "BoltzTraP2, band interpolation and search for valleys (20 atoms, 34 bands, 106 irreducible k-points): 2 s on 4 vCPUs (Intel Xeon).", "Together these used 55 vCPU-minutes."]}}